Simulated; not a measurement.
{"formula": "NdIrP", "space_group": "I4_1md", "property": "plasma frequency and Fermi velocity", "method": {"name": "r²SCAN", "program": "Our DFT code and BoltzTraP2 26.3.1", "known_error": "In our tests on 28 metals, its plasma frequencies missed the measured ones by 13% in the median and were mostly too high, most of all in the magnets Fe and FeSn, at 1.7 and 2.6 times the measured."}, "notes": ["BoltzTraP2 interpolated the bands from 1066 irreducible k-points. The sums over the Fermi surface are at 300 K, without spin–orbit coupling. The plasma frequency is Drude's, unscreened. All electrons are taken to have one mean free path λ, which isn't calculated. Correlations that make electrons heavier are left out.", "The remaining notes are on the crystal's structure and ground state.", "A real form can lie above another if it is made at high pressure or temperature. DFT can also misrank two forms, as r²SCAN puts rutile above anatase, and hcp Co above bcc.", "Nd is calculated as trivalent, with its 4f electrons held in the core, so their moment and levels are left out. Its PAW file is pslibrary's, regenerated with an added f projector that was set by agreement with VASP.", "The ground state's values with spin–orbit coupling are our DFT code's without it, plus the changes that VASP finds in r²SCAN, since our DFT code can't add it with our PAW files that hold 4f electrons in the core."], "caution": "The crystal's structure or ground state is in some doubt; see the notes after the results.", "structure": {"cell": {"a": 4.103, "c": 14.17}, "sites": [["Nd", "4a", 0, 0, 0], ["Ir", "4a", 0, 0, 0.4115], ["P", "4a", 0, 0, 0.5789]], "relaxed_in": "r²SCAN", "starting_structure": "a calculated one from the Materials Project"}, "values": {"plasma_frequency_eV": 3.46, "rms_fermi_velocity_1e5_m_per_s": 4.15, "resistivity_times_mean_free_path_1e-16_ohm_m2": 17.9, "lowest_plasma_frequency_eV": 3.14, "highest_plasma_frequency_eV": 3.61, "resistivity_times_mean_free_path_along_best_axis_1e-16_ohm_m2": 16.1, "resistivity_times_mean_free_path_along_worst_axis_1e-16_ohm_m2": 23.3}, "ground_state": {"method": "r²SCAN", "program": "our DFT code", "energy_above_hull_meV_per_atom": 50, "magnetic_order_without_4f_moments": "none"}, "notes_on_the_results": {"notes": ["The plasma frequency is 3.61 eV in the ab plane and 3.14 along c, with a root mean square of 3.46. On their own k-mesh, these sums have 0.53 states per eV and atom at the Fermi level.", "The resistivity times λ is 16.1 × 10⁻¹⁶ Ω m² in the ab plane and 23.3 along c, with a harmonic mean of 17.9.", "The remaining notes are on the crystal's structure and ground state.", "The crystal lies 50 meV per atom above another structure of this formula, one from Alexandria in space group P2_13."]}, "run_times": {"this_property": ["Our DFT code, r²SCAN single point with band energies, 2 runs (6 atoms, 400 k-points): 20 s (bands at 87 k-points) and 26 s (bands at 161 k-points) on 4 vCPUs (AMD EPYC).", "Our DFT code, r²SCAN single point with band energies, 5 runs (6 atoms, 400 k-points): from 10 s (bands at 320 k-points) to 19 s (bands at 1,066 k-points) on 16 vCPUs (AMD EPYC), summing to 65 s.", "BoltzTraP2, band interpolation and Boltzmann transport, 4 runs (6 atoms, 5 bands): from 7 s (87 irreducible k-points) to 10 s (1,066 irreducible k-points) on 4 vCPUs (AMD EPYC), summing to 32 s.", "Together these used 23 vCPU-minutes."]}}